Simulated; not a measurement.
{"formula": "MgHgTe2", "space_group": "R3m", "property": "electronic permittivity and Born charges", "method": {"name": "HSE06 perturbation theory, with the ions held, on the structure from r²SCAN+rVV10", "program": "dft", "known_error": "In our tests of HSE06 on 19 crystals without moments, the electronic permittivity was typically 2% from the measured one, and at worst 35% too low."}, "notes": ["Those differ slightly, which adds to the error of any difference between the runs, and can by itself fail a check.", "The indices and the reflectance, at normal incidence, hold well below the gap and above the vibrations, and the polarisability is by Clausius and Mossotti's relation. A single permittivity is a mean over directions, and the single index and the reflectance follow from the mean electronic permittivity. The principal indices are listed lowest first, and the birefringence is their spread.", "Tensors have x along a and y in the plane of a and b, and a Born tensor is that of the atom at its site's listed position, with a row for each direction of the field. An element's sites are numbered in the structure's order.", "The structure's stability wasn't tested in HSE06.", "The remaining notes are on the crystal's structure and ground state.", "The ground state's two gaps alone don't show whether spin–orbit coupling has inverted the bands.", "Without spin–orbit coupling, a narrow gap in r²SCAN+rVV10 of a compound of Sb, Te, Hg or Tl can be too wide as well as too narrow.", "With spin–orbit coupling a gap in r²SCAN+rVV10 is usually too narrow, unless the bands are inverted, so it needn't be nearer the real one than the gap without."], "caution": "Some of these results are doubtful; see the notes after them.", "values": {"electronic_permittivity": 7.66, "refractive_index": 2.77, "principal_refractive_indices": [2.672, 2.815, 2.815], "birefringence": 0.143, "reflectance_below_the_gap": 0.22, "electronic_polarisability_Å3_per_formula_unit": 22.4, "electronic_permittivity_tensor": [[7.92, 0, 0], [0, 7.92, 0], [0, 0, 7.14]], "born_charges_e": [{"site": "Mg", "mean": 1.96, "tensor": [[1.83, 0, 0], [0, 1.83, 0], [0, 0, 2.22]]}, {"site": "Hg", "mean": 2.69, "tensor": [[2.87, 0, 0], [0, 2.87, 0], [0, 0, 2.34]]}, {"site": "Te1", "mean": -2.09, "tensor": [[-1.98, 0, 0], [0, -1.98, 0], [0, 0, -2.32]]}, {"site": "Te2", "mean": -2.56, "tensor": [[-2.73, 0, 0], [0, -2.73, 0], [0, 0, -2.24]]}]}, "structure": {"cell": {"a": 4.598, "c": 22.305}, "sites": [["Mg", "3a", 0, 0, 0], ["Hg", "3a", 0, 0, 0.4982], ["Te", "3a", 0, 0, 0.371], ["Te", "3a", 0, 0, 0.8747]], "relaxed_in": "r²SCAN+rVV10", "starting_structure": "a calculated one from the Alexandria database"}, "ground_state": {"method": "r²SCAN+rVV10", "program": "dft", "energy_above_hull_meV_per_atom": 11, "magnetic_order": "none"}, "notes_on_the_results": {"notes": ["Where the gap without exact exchange is narrow or closed, as it is here, HSE06's electronic permittivity can be far off.", "Spin–orbit coupling may invert the bands, and these values, which leave it out, could then be far off."]}, "run_times": {"this_property": ["HSE06 single point (4 atoms, 64 k-points): 11 s on 16 vCPUs (AMD EPYC).", "HSE06 DFPT permittivity and Born charges with their ground state (4 atoms, 64 k-points): 3.6 min on 16 vCPUs (AMD EPYC).", "HSE06 DFPT permittivity and Born charges with their ground state (4 atoms, 256 k-points, 600-point non-uniform k-mesh for the field's response in a reduced basis, 3×3×3 k-mesh for the exact exchange in that response): 5.2 min on 32 vCPUs (AMD EPYC).", "r²SCAN DFPT permittivity and Born charges with their ground state (4 atoms, 64 k-points): 47 s on 4 vCPUs (AMD EPYC).", "r²SCAN DFPT permittivity and Born charges with their ground state (4 atoms, 256 k-points, further k-points of its own for the field's response): 35 s on 16 vCPUs (AMD EPYC).", "Together these used 4.0 vCPU-hours."]}}